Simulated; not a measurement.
{"formula": "PdO2", "space_group": "P4_2/mnm", "property": "phonon-limited electrical resistivity", "method": {"name": "An attempt at harmonic phonons and their coupling to the electrons by linear response in r²SCAN, without spin–orbit coupling", "program": "dft", "known_error": "In our tests, several metals that have been made had an imaginary phonon in PBEsol, and of the 48 that didn't, three had one in r²SCAN."}, "notes": ["The run wasn't on the structure given, but on the one to which it relaxes again in r²SCAN without moments.", "The remaining notes are on the crystal's structure and ground state.", "A real form can lie above another if it is made at high pressure or temperature. DFT can also misrank two forms, as r²SCAN puts rutile above anatase, and hcp Co above bcc.", "Without a U, r²SCAN can turn an insulating oxide or halide with moments into a metal.", "r²SCAN can give a metal moments that are too large, or that the real one lacks, and can choose the wrong order."], "caution": "The crystal's structure or ground state is in some doubt; see the notes after the results.", "values": {"resistivity_300K_microohm_cm": null}, "structure": {"cell": {"a": 4.52, "c": 3.14}, "sites": [["Pd", "2a", 0, 0, 0], ["O", "4f", 0.3082, 0.3082, 0]], "relaxed_in": "r²SCAN", "starting_structure": "a calculated one from the Materials Project"}, "ground_state": {"method": "r²SCAN", "program": "dft", "energy_above_hull_meV_per_atom": 47, "magnetic_order": "ferromagnetic", "kind_of_order_is_decided_in_this_method": false}, "notes_on_the_results": {"notes": ["No value is given. The ground state has moments, which a run in PBEsol didn't keep, and this calculation is of the crystal without them.", "In r²SCAN it has an imaginary harmonic phonon, of 26.2i meV at Γ. The crystal may distort, or be held by its atoms' own motion, or the functional may be wrong. In that phonon, O has 100% of the atoms' mean square displacement. That displacement is 100% in the plane of a and b. Of the mean square motion between O and its nearest neighbours (Pd), nearly all is across the bonds.", "The remaining notes are on the crystal's structure and ground state.", "The crystal lies 47 meV per atom above another structure of this formula, one built by analogy with a form of PtO₂, in space group Pnnm.", "The magnetic order is undecided, since the lowest states are too close to rank with confidence."]}, "run_times": {"this_property": ["r²SCAN single point, 2 runs (6 atoms): 4 s (128 k-points) and 9 s (1,408 k-points) on 4 vCPUs.", "r²SCAN relaxation (6 atoms, 588 k-points, 4 steps): 3 s on one H100 GPU.", "r²SCAN DFPT electron–phonon coupling with its ground state, Boltzmann resistivity and Eliashberg equations, stopped early after an imaginary phonon (6 atoms, 432 k-points, 16-point q-mesh): 67 s on 16 vCPUs (Intel Xeon).", "Together these used 19 vCPU-minutes and 3 s of an H100."]}}